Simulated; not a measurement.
{"formula": "VNiPt4", "space_group": "Cmmm", "property": "magnetic moments under pressure", "method": {"name": "r²SCAN, from cells of slightly less and more volume with the shape and atoms relaxed, at 0 K", "program": "dft", "known_error": "In our tests of r²SCAN on three strongly magnetic metals, the net moment's fall with pressure was within 12% of the measured one in two of them, but three times too small in YFe₂, and in 29 crystals whose d ln m/d ln V was 1 or more, another meta-GGA found no magnetic order in half, and typically differed by a factor of two in the rest."}, "notes": ["The values leave out spin–orbit coupling.", "The remaining notes are on the crystal's structure and ground state.", "r²SCAN can give a metal moments that are too large, or that the real one lacks, and can choose the wrong order."], "structure": {"cell": {"a": 3.854, "b": 11.361, "c": 3.867}, "sites": [["V", "2a", 0, 0, 0], ["Ni", "2c", 0.5, 0, 0.5], ["Pt", "4i", 0, 0.3481, 0], ["Pt", "4j", 0, 0.1571, 0.5]], "relaxed_in": "r²SCAN", "starting_structure": "a guess, made by putting other elements into another crystal's structure, and relaxing or resizing it with learned potentials"}, "values": {"log_moment_slope_with_log_volume": 2.94, "hydrostatic_bulk_modulus_GPa": 250}, "ground_state": {"method": "r²SCAN", "program": "dft", "energy_above_hull_meV_per_atom": 0, "magnetic_order": "ferromagnetic"}, "notes_on_the_results": {"notes": ["With 2% less and more volume (steps of 0.02 in ln V), and the shape and atoms relaxed, in the same magnetic order, the pressure changes by +5.26 and −4.74 GPa, which is a bulk modulus of 250 GPa. Each 1% of volume changes a by 0.35%, b by 0.37% and c by 0.29%.", "The integral of the spin density's size, which is 0.20 μB per atom, changes by −6.59% when squeezed and by +5.16% when stretched, so d ln m/d ln V is 2.94. The net moment changes by −0.067 and +0.047 μB per formula unit."]}, "run_times": {"this_property": ["r²SCAN relaxation in a fixed cell, 8 runs (6 atoms, 972 k-points, spin-polarised): from 17 s (2 steps) to 27 s (3 steps) on 16 vCPUs (AMD EPYC), summing to 2.8 min."]}}